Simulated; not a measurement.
{"fragment": "CH3CH2C", "formula": "C3H5", "face": "γ-TiAl(110)", "about": "Part of a network of reactions for the thermal atomic layer deposition of TiAl on itself. The slab was cut from the crystal at rev-vdW-DF2's lattice (a = 2.808, c = 4.064 Å), and is 8.4 Å thick, with its lowest 57% of atoms held and Al outermost. Its indices are those of the usual four-atom cell, whose a is √2 times that one. In rev-vdW-DF2 it had the lowest surface energy, by only 1 to 3%, of 8 endings of 5 low-index faces that aren't polar, each in its smallest cell, at chemical potentials midway between those of the film's equilibria with its two neighbouring solids. In rev-vdW-DF2's tests of this slab with Cl, CO and an adatom, a finer k-mesh than the energies' moved an energy of adsorption by up to 0.02 eV (1.3%), a wider cell (where the site was the same) by 0.02 eV (1.4%), and more held layers by 0.09 eV (6.0%), where the percentages are of those energies' mean size. The film is taken to be this form of the crystal, though it may grow in another, or be amorphous. The clean slab has no moment in rev-vdW-DF2, but r²SCAN+rVV10 has a magnetic state that is 5 meV an atom lower, which isn't used.", "method": "Plane-wave PAW DFT. rev-vdW-DF2 made the structures and vibrations, from starts that learned potentials proposed, and r²SCAN+rVV10, optB88-vdW and RPBE are single points on those structures. optB88-vdW is close kin to rev-vdW-DF2, so their agreement shows little, and RPBE has no dispersion, so it binds large fragments too weakly. A star marks what is adsorbed. Each fragment is alone in its cell on a clean face, where a film that grows is crowded and rough. Energies are electronic, with no zero-point energy unless they say so. The slab is Al48Ti36, with its lowest 48 atoms held, in a cell of 1.37 nm² by 25 Å, with a dipole correction. Its k-mesh is 2×2 shifted for structures and 3×3 for energies, which are extrapolated from a Gaussian smearing of 0.2 eV. Each energy had a search for lower electronic states. rev-vdW-DF2's also tested for a magnet, and the other methods have spin only where it found one. Free molecules and solids were relaxed in rev-vdW-DF2 too, in cells and meshes of their own, and each method has one cutoff for them and the slab. Atoms count as bonded within 1.22 times the sum of their covalent radii plus 0.1 Å, and hollows of different stacking aren't told apart. Wavenumbers are with the slab held still, so by the reduced mass the stretch of a bond to one of its atoms is too low, by up to about half where that atom is much the lighter.", "search": "The learned potential PET-MAD relaxed 112 starts, which were made by docking it at random sites. It then tried 64 changes to the lowest. Another learned potential relaxed 144 more starts. DFT relaxed 4 of the proposed structures.", "known_errors": ["Against 9 binding energies of H, O and small molecules on Ru, Rh and Ir, derived from measurements, the mean absolute error was 0.33 eV (29% of the mean size) in rev-vdW-DF2, 0.49 (43%) in r²SCAN+rVV10, 0.33 (29%) in optB88-vdW and 0.29 (25%) in RPBE. In rev-vdW-DF2, all of them were too strong. RPBE's error is mostly that of NH₃ and two alkanes, which it binds too weakly or not at all. In rev-vdW-DF2, 7 differences between them of over 0.2 eV (0.61 on average) were 25% off, and 100% had the right sign. So rev-vdW-DF2 missed our pass mark (0.2 eV and 25%, with differences under 50% off and 85% right in sign). Trends between faces are barely tested. No measured case had a halogen, a precursor or a large ligand, or was on Mo or a compound.", "A random 75 early fragments were searched again, about three times as hard and from another seed. In rev-vdW-DF2 that found a state over 0.1 eV lower (3% of a mean formation energy) in 6 of them, by at most 0.8 eV. The larger ones among them had had about 50 to 65 starts on PET-MAD, where later ones have 112."], "first_starts_that_became_something_else_on_PET-MAD": {"CH3CHCH*": 1}, "formation_energy_eV": {"reaction": "3 CH4(g) → CH3CH2C* + 3.5 H2(g)", "rev-vdW-DF2": 2.0, "r²SCAN+rVV10": 2.25, "optB88-vdW": 1.98, "RPBE": 3.02, "range": "1.04 eV, 45% of their mean size (0.27 eV without RPBE)", "signs": "agree"}, "in_rev-vdW-DF2": {"bonded": "C to 2 Al and 2 Ti", "bonds_to_the_slab_Å": {"C1–Ti(s)": [2.09, 2.21], "C1–Al(s)": [2.1, 2.11]}, "own_bonds_Å": {"C1–C2": 1.55, "C2–H3": 1.11, "C2–H4": 1.12, "C2–C5": 1.53, "C5–H6": 1.1, "C5–H7": 1.1, "C5–H8": 1.1}, "bader_charge_e": -1.8, "bader_charges_e": {"C1": -1.74, "C2": 0.03, "H3": -0.0, "H4": -0.07, "C5": 0.02, "H6": -0.0, "H7": -0.03, "H8": 0.0}, "work_function_eV": {"clean": 4.29, "with_it": 4.05}, "d_band_centre_of_the_bonded_atoms_when_clean_eV": 1.13, "largest_move_of_a_slab_atom_Å": 0.1, "wavenumbers_cm-1": "49 99 150 180 262 293 404 528 746 873 1015 1030 1036 1235 1275 1348 1403 1429 1435 2696 2896 2914 2976 3005", "poses_and_their_eV_above_it_on_the_structures_mesh": [["C to 2 Al and 2 Ti", 0.0], ["C to 2 Al and 1 Ti", 0.56]], "structure_Å": "C1 0.00 0.00 0.40; C2 0.19 -0.16 1.92; H3 -0.13 -1.17 2.24; H4 1.28 -0.13 2.19; C5 -0.49 0.90 2.79; H6 -0.17 1.91 2.50; H7 -1.59 0.86 2.68; H8 -0.26 0.75 3.85; Ti(s) 0.01 1.32 -1.22; Ti(s) 0.01 -1.44 -1.28; Al(s) 2.07 -0.05 0.03; Al(s) -2.07 -0.05 0.03"}, "run_times": ["a search for a fragment's poses with the learned potential PET-MAD (92 atoms): 422 s on 16 vCPUs (AMD EPYC).", "relaxations with a learned potential, and not DFT (92 atoms): 54 s on one shared H100.", "rev-vdW-DF2 relaxation of a slab, 5 runs (84 to 92 atoms): 24 to 467 s each on 16 vCPUs (AMD EPYC, Intel Xeon).", "rev-vdW-DF2 single point on a slab, with a search for lower electronic states, 3 runs (84 to 92 atoms): 22 to 300 s each on 16 vCPUs (AMD EPYC).", "r²SCAN+rVV10 single point on a slab, with a search for lower electronic states, 2 runs (84 to 92 atoms): 85 to 369 s each on 16 vCPUs (AMD EPYC, Intel Xeon).", "optB88-vdW single point on a slab, with a search for lower electronic states, 2 runs (84 to 92 atoms): 35 to 211 s each on 16 vCPUs (AMD EPYC, Intel Xeon).", "RPBE single point on a slab, with a search for lower electronic states, 2 runs (84 to 92 atoms): 26 to 211 s each on 16 vCPUs (AMD EPYC, Intel Xeon).", "rev-vdW-DF2 force constants of an adsorbate by finite differences in the DFT code, 2 runs (92 atoms): 311 to 1,144 s each on 16 vCPUs (AMD EPYC, Intel Xeon)."]}